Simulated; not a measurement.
{"formula": "ZrTiTe3", "space_group": "Cmc2_1", "property": "orbital make-up of the electronic states", "method": {"name": "r²SCAN+rVV10, with Löwdin's projections of the states", "program": "our DFT code", "known_error": "In our tests on 61 crystals, our DFT code and VASP agreed within 0.05 eV on a centre and 1 point on a share nine times in ten, but another choice of orbitals often changes a share by 10 to 60% of itself, and typically moves a centre by 0.1 eV, or by 0.3 for an early metal's d and 0.7 for a metal's p."}, "notes": ["Our DFT code projects the states on free atoms' orbitals, made orthogonal by Löwdin's method, and our own script averages over energy, so counts and shares are approximate.", "A shell's centre is the mean energy of the middle 80% of its filled states, over all its element's atoms, and its marks are the means around their 10% and 90% points. Its count includes its share of the bonds, so a formally empty shell has one too.", "Energies are from the Fermi level, and states are counted down to −17 eV. A shell may have gaps between its marks, so its centre is a mean and needn't be a level. Weight in a distant band can pull a mark far out, and the centre too.", "Densities of states are of both spins, and are converged to about 5%, except beside narrow peaks and in dips. Those at the Fermi level are averaged over about 0.1 eV, so beside a steep edge they take in its tail.", "The rest of the states lies in shells that aren't named, such as most elements' outer s, or in no orbital, as between the atoms. Most metals' empty p shells aren't projected on, so their neighbours' counts and shares take in part of that weight.", "These states are calculated without spin–orbit coupling, which would split Te 5p.", "The remaining notes are on the crystal's structure and ground state.", "r²SCAN+rVV10 can give a metal moments that are too large, or that the real one lacks, and can choose the wrong order."], "caution": "The crystal's structure or ground state is in some doubt; see the notes after the results.", "values": {"filled_shells": {"Zr 4d": {"electrons_per_atom": 3.0, "centre_eV": -2.77, "lower_mark_eV": null, "upper_mark_eV": -0.6}, "Ti 3d": {"electrons_per_atom": 2.9, "centre_eV": -1.72, "lower_mark_eV": -4.9, "upper_mark_eV": -0.2}, "Te 5s": {"electrons_per_atom": 1.8, "centre_eV": -11.43, "lower_mark_eV": -12.6, "upper_mark_eV": -9.1}, "Te 5p": {"electrons_per_atom": 4.4, "centre_eV": -3.11, "lower_mark_eV": -5.1, "upper_mark_eV": -1.4}}, "states_at_the_fermi_level_per_eV_per_atom": 0.19, "mean_states_per_eV_per_atom_in_ranges_from_the_fermi_level": {"−1.5 to 0 eV": 0.44, "−0.3 to 0 eV": 0.5, "0 to 0.3 eV": 0.19, "0 to 1.5 eV": 0.75}, "shares_at_the_fermi_level_percent": {"Ti 3d": 47, "Zr 4d": 27, "Te 5p": 21, "Te 5s": 1, "the rest": 4}, "states_at_the_fermi_level_per_eV_per_atom_of_its_element": {"Zr 4d": 0.25, "Ti 3d": 0.44, "Te 5s": 0.003, "Te 5p": 0.065}}, "structure": {"cell": {"a": 3.97, "b": 20.589, "c": 6.906}, "sites": [["Zr", "4a", 0, 0.1591, 0], ["Ti", "4a", 0, 0.3366, 0.0732], ["Te", "4a", 0, 0.076, 0.6843], ["Te", "4a", 0, 0.2438, 0.3755], ["Te", "4a", 0, 0.411, 0.7132]], "relaxed_in": "r²SCAN+rVV10", "starting_structure": "a calculated one from the Alexandria database"}, "ground_state": {"method": "r²SCAN+rVV10", "program": "our DFT code", "energy_above_hull_meV_per_atom": 90, "magnetic_order": "ferromagnetic", "kind_of_order_is_decided_in_this_method": false}, "notes_on_the_results": {"notes": ["Part of Zr 4d lies far down, among the s bands, which pull its lower mark down to −7.5 eV, so that isn't given as a value.", "Within 1.5 eV of the Fermi level the density of states, per eV and atom and averaged over about 0.1 eV, is highest (1.30) at +1.45 eV. Within 1.5 eV of the Fermi level it is lowest (0.13) at +0.10 eV.", "The remaining notes are on the crystal's structure and ground state.", "Another structure of this formula, one from Alexandria in space group P2_1/m, lies 72 meV per atom below the crystal.", "The magnetic order is undecided, since the lowest states are too close to rank with confidence."]}, "run_times": {"this_property": ["Our DFT code, r²SCAN+rVV10 single point with density of states (10 atoms, 405 k-points, 2,890-point k-mesh for the density of states, spin-polarised): 2.6 min on 16 vCPUs (AMD EPYC)."]}}